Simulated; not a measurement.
{"formula": "BeSO4", "space_group": "I-4", "property": "relaxed structure and ground state", "method": {"name": "revPBE", "program": "dft", "in_general": "The crystal is relaxed with density functional theory in a plane-wave PAW code, using revPBE, a GGA functional, with spin. DFT starts from a learned potential's guess (PET-MAD or PET-OMat) where that lies near the starting structure, and from the starting structure too where the guess goes far. A few collinear magnetic orders are tried wherever a moment survives, and the relaxation keeps the starting symmetry unless such an order lowers it. All this is at 0 K, for perfectly ordered crystals, without zero-point energy, spin–orbit coupling, a Hubbard U or long-range dispersion forces."}, "values": {"volume_Å3_per_atom": 12.83, "density_g_per_cm3": 2.27, "formation_energy_eV_per_atom": -1.666, "band_gap_eV": 6.92, "least_direct_gap_eV": 6.99, "magnetic_order": "none"}, "structure": {"cell": {"a": 4.681, "c": 7.029}, "sites": [["Be", "2a", 0, 0, 0], ["S", "2c", 0, 0.5, 0.25], ["O", "8g", 0.1211, 0.2664, 0.1304]], "relaxed_in": "revPBE", "starting_structure": "a measured one from the Crystallography Open Database", "before_relaxation": {"space_group": "I-4", "cell": {"a": 4.49, "c": 6.9}, "sites": [["Be", "2a", 0, 0, 0], ["S", "2c", 0, 0.5, 0.25], ["O", "8g", 0.128, 0.266, 0.12]]}}, "measured": ["Measured at an unlisted temperature: a = 4.490 Å and c = 6.900 Å (Tschermaks Mineralogische und Petrographische Mitteilungen 5, 227, 1955; COD 1528540). The relaxed volume is 10.7% larger. In the measured cell, the relaxed fractional coordinates put every atom within 0.08 Å of its measured place."], "notes_on_the_results": {"notes": ["Relaxed BeSO₄: space group I-4, 6 atoms in the primitive cell, 12.83 Å³ per atom, 2.27 g/cm³", "Neighbours: Be has 4 O at 1.65 Å [BeO₄ tetrahedron]. S has 4 O at 1.49 Å. O has 1 S at 1.49 Å and 1 Be at 1.65 Å.", "Formation energy: −1.666 eV per atom, from hcp Be (space group P6_3/mmc), orthorhombic S₈ (space group Fddd) and O₂ molecules.", "Magnetism: no moments survive from a start with parallel spins.", "Band gap (revPBE): 6.92 eV, indirect, from a point near k = (0.41, 0.26, 0) to Γ. The least direct gap is 6.99 eV, at Γ. Here k is in the reciprocal axes of the conventional cell."]}, "run_times": {"this_calculation": ["revPBE single point, 2 runs (6 atoms): 3 s (5×5×5 k-mesh, spin-polarised) and 4 s (8×8×8 k-mesh) on 4 vCPUs (AMD EPYC).", "revPBE relaxation (6 atoms, 5×5×5 k-mesh, 7 steps): 4 s on 4 vCPUs (AMD EPYC).", "revPBE single point with band energies, 2 runs (6 atoms, 5×5×5 k-mesh): 3 s (bands at 13 k-points) and 5 s (bands at 129 k-points) on 4 vCPUs (AMD EPYC).", "Together these used 76 vCPU-seconds."]}}